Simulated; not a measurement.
{"formula": "MnPt5Cu2", "space_group": "I4/mmm", "property": "plasma frequency and Fermi velocity", "method": {"name": "r²SCAN", "program": "The DFT code and BoltzTraP2 26.3.1", "known_error": "In our tests on 28 metals, its plasma frequencies missed the measured ones by 13% in the median and were mostly too high, most of all in the magnets Fe and FeSn, at 1.7 and 2.6 times the measured."}, "notes": ["BoltzTraP2 interpolated the bands from 9198 irreducible k-points. The sums over the Fermi surface are at 300 K, without spin–orbit coupling. The plasma frequency is Drude's, unscreened. All electrons are taken to have one mean free path λ, which isn't calculated. Correlations that make electrons heavier are left out.", "These are the figures of the magnetic order that is given, and can change much with that order.", "The remaining notes are on the crystal's structure and ground state.", "r²SCAN can give a metal moments that are too large, or that the real one lacks, and can choose the wrong order."], "values": {"plasma_frequency_eV": 4.56, "rms_fermi_velocity_1e5_m_per_s": 4.44, "resistivity_times_mean_free_path_1e-16_ohm_m2": 13.0, "lowest_plasma_frequency_eV": 3.79, "highest_plasma_frequency_eV": 4.9, "resistivity_times_mean_free_path_along_best_axis_1e-16_ohm_m2": 11.1, "resistivity_times_mean_free_path_along_worst_axis_1e-16_ohm_m2": 19.7, "spin_polarisation_of_current_percent": 33}, "structure": {"cell": {"a": 3.915, "c": 14.855}, "sites": [["Mn", "2a", 0, 0, 0], ["Pt", "2b", 0, 0, 0.5], ["Pt", "8g", 0, 0.5, 0.1306], ["Cu", "4e", 0, 0, 0.2506]], "relaxed_in": "r²SCAN", "starting_structure": "a calculated one from the Alexandria database"}, "ground_state": {"method": "r²SCAN", "program": "dft", "energy_above_hull_meV_per_atom": 20, "magnetic_order": "ferromagnetic"}, "notes_on_the_results": {"notes": ["The plasma frequency is 4.90 eV in the ab plane and 3.79 along c, with a root mean square of 4.56.", "The resistivity times λ is 11.1 × 10⁻¹⁶ Ω m² in the ab plane and 19.7 along c, with a harmonic mean of 13.0.", "The mean plasma frequency is 3.72 eV for the majority spin and 2.63 eV for the minority spin, which add in squares. In these sums the two spins have 0.27 and 0.30 states per eV and atom, with root-mean-square velocities of 5.27 and 3.53 × 10⁵ m/s. With one relaxation time, the current's spin polarisation is 33%, in favour of the majority spin."]}, "run_times": {"this_property": ["r²SCAN single point with band energies, 38 runs (8 atoms, 784 k-points, spin-polarised): from 12 s (bands at 87 k-points) to 77 s (bands at 451 k-points) on 16 vCPUs, summing to 16 min.", "BoltzTraP2, band interpolation and Boltzmann transport, 5 runs (8 atoms, 15 bands): from 21 s (87 irreducible k-points) to 2.2 min (3,159 irreducible k-points) on 4 vCPUs (Intel Xeon), summing to 3.9 min.", "BoltzTraP2, band interpolation and Boltzmann transport (8 atoms, 15 bands, 9,198 irreducible k-points): 6.6 min on 32 vCPUs (Intel Xeon).", "Together these used 8.1 vCPU-hours."]}}